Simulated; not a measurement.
{"property": "binding of a point defect to a dislocation", "host": "AlAs", "host_structure": "zinc-blende", "dislocation": "30° Shockley partial", "burgers_vector": "1/6⟨112⟩, 2.32 Å long", "line": "⟨110⟩", "glide_plane": "{111}", "core": "As core", "form": "glide set, with its core atoms paired along the line", "defect": "Cu in place of Al", "series": ["Substitutes for Al, and its vacancy, at the 30° Shockley partial (As core) in AlAs, by defect", "Cu in place of Al at the dislocations of AlAs, by dislocation"], "definition": "The defect's energy in the perfect crystal less that at its best place found at the core, each over the same cell without it, so that a positive value means attraction. The defect is defined by the atoms added and removed, and may take any shape. The main value has the Fermi level at the middle of each method's own gap, and on each side the charge that HSE06 makes stable there, among those found. The cores' own bands keep their filling.", "cell": "A periodic cell of 576 atoms, 16.1 Å long along the line, has two straight dislocations of opposite sign, joined by a ribbon of intrinsic stacking fault. Each lies 19 Å from the nearest other, and the cell was strained to cancel its mean stress, except along the line. The two cores are chemically unlike, and can carry opposite charges, which shifts each one's electrostatic potential. One dislocation takes the defect.", "method": "Plane-wave PAW DFT in our DFT code, at 0 K, with no vibrations or spin–orbit coupling. Every run has a cutoff of 330 eV (the middle of its fade, and below the program's default for many elements), with our DFT code's larger frozen core for As, and Gaussian smearing of 0.01 eV. r²SCAN relaxed the structures, at its own lattice. The values in HSE06 and a dielectric-dependent r²SCAN hybrid (12.1% exact exchange, which is 1/ε∞ in r²SCAN) are single points on those. Each supercell's energy follows our DFT code's search for lower electronic states, magnetic ones included. The reference is a perfect supercell of 576 atoms with the same length along the line. Forces are under 0.02 eV/Å, at the k-point (¼, ¼, ¼). Charged cells have Kumagai and Oba's correction, with r²SCAN's static permittivity (a mean of 10.3), and the two cells are aligned by the potential at the atoms farthest from the cores. A charge counts only where our own test finds its carriers bound to the defect, and not spread through the cell or along a core. A carrier that only a hybrid's own relaxation would trap is missed.", "search": "At the core the learned potential PET-MAD made 67 relaxations, from unlike sites and from random leaps. At each charge of the main search another learned potential relaxed 47 starts. DFT relaxed 15 structures: the lowest of those and some sites picked for their strain or bonding, and at other charges its own lowest and some with a bond opened. The perfect crystal was searched likewise, with 7 in DFT.", "known_errors": "This kind of calculation missed its small check against measurements. In Si, r²SCAN binds neutral O 44% and neutral B 90% more strongly than measured, and neutral Au 53% more weakly, though measurements average over sites. A weaker check of sites, mostly against images of nitride alloys, passed with 9 of 10: in eight cases in GaN, AlN and diamond (four from one experiment) r²SCAN puts the solute on the observed side of the core, as its size alone would, and in GaN it picks the dislocation that gathers more Al, but not the one that gathers more Mg. Binding energies in other hosts, and the charge levels, are unchecked. In 15 repeats, a cell with 1.8 times the atoms changed r²SCAN's binding by 0.025 eV (3%) on average, and by up to 0.08 eV (20%) for a charged dopant in GaAs. In 5, a longer line changed it by 0.016 eV (1%) on average. In 29 random cases, two searches from different seeds, one twice as wide and neither with exchanges of atoms, gave main values within 0.05 eV in 25. For a vacancy and an interstitial in SiC they differed by 0.6 and 0.7 eV (19 and 66%). In 6 cases the energy at some charge differed by over 0.1 eV, so the other charges and the levels are less sure. On 67 bindings in 14 semiconductors, r²SCAN in VASP differed by 0.024 eV (2%) on average, and at most by 0.18 eV (43%), for Cu in InP. That leaves out five in which VASP ended in another spin state, and those in which it gave no value. In 58 tests of r²SCAN, PBEsol and RPBE on small cells, these settings gave forces within 0.5% of those at 600 eV with the default cores.", "doubts": ["A charged defect's binding here includes the electrostatic potential of a charged line, which depends on the distance to the other core, and in a real crystal on its screening."], "charge": {"at_the_core": -1, "in_the_perfect_crystal": -1}, "binding_energy_eV": {"r²SCAN": 0.89, "HSE06": 0.94, "dielectric-dependent r²SCAN hybrid": 0.93}, "agreement": "All find attraction. They span 0.05 eV, or 5% of their mean size.", "by_charge": {"+2": {"r²SCAN at the core": "not calculated", "r²SCAN in the perfect crystal": "leaves holes in a band"}, "+1": {"r²SCAN at the core": "not calculated", "r²SCAN in the perfect crystal": "4 As at 2.40–2.41 Å, 3.0 μB"}, "0": {"r²SCAN at the core": "leaves holes in a band", "r²SCAN in the perfect crystal": "4 As at 2.37–2.43 Å, 2.0 μB"}, "−1": {"r²SCAN at the core": "4 As at 2.41–2.45 Å, 1.0 μB", "r²SCAN in the perfect crystal": "4 As at 2.40 Å, 1.0 μB", "binding_eV": {"r²SCAN": 0.89, "HSE06": 0.94}}, "−2": {"r²SCAN at the core": "4 As at 2.41–2.43 Å, 0.0 μB", "r²SCAN in the perfect crystal": "4 As at 2.38–2.39 Å, 0.0 μB", "binding_eV": {"r²SCAN": 0.75, "HSE06": 0.77}}, "−3": {"r²SCAN at the core": "4 As at 2.40–2.43 Å, 1.0 μB, but not stable while the clean core is neutral, so the core itself may hold these carriers", "r²SCAN in the perfect crystal": "not calculated"}}, "charge_levels": {"about": "Transitions between the charges that count, in eV above the perfect crystal's valence edge, so with no shallow, hydrogen-like ones. HSE06 has only the charges that r²SCAN makes stable in or near its gap, at the core or in the crystal. The core's are given only within the window in which the clean core stays neutral, as judged by the clean array's bands and by opening a bond to trap two carriers.", "r²SCAN": {"crystal's_gap": 1.81, "in_the_perfect_crystal": {"+1/0": 0.06, "0/−1": 0.41, "−1/−2": 0.95}, "window": [0.69, 1.05], "at_the_core": "none found", "binding_eV_with_the_Fermi_level_at_the_window's_ends": [0.89, 0.79]}, "HSE06": {"crystal's_gap": 2.09, "in_the_perfect_crystal": {"+1/0": 0.08, "0/−1": 0.47, "−1/−2": 1.05}, "window": [0.68, 1.34], "at_the_core": {"−1/−2": 1.21}, "binding_eV_with_the_Fermi_level_at_the_window's_ends": [0.94, 0.77]}}, "structures_in_r²SCAN": {"about": "Of the main states. Atoms are given in Å from the guest, with z along the line, and at the core y normal to {111}. The crystal's nearest neighbours are 2.46 Å apart. A Löwdin charge depends on its basis, and suits only a comparison of the two places.", "clean_core": {"period_ang": 8.03, "in_8.03_ang_of_line": {"rings_of_3_4_5_or_7_atoms": {"5": 3}, "atoms_without_their_four_usual_neighbours": {"As bonded to 3 Al and 1 As": 2}}, "shortest_and_longest_bonds_ang": {"Al–As": [2.41, 2.55], "As–As": [2.53, 2.53]}, "least_and_greatest_bond_angle_deg": [91, 125]}, "at_the_core": {"ang_from_the_core's_middle": 1.9, "side": "level with its middle", "clean_site's_Voronoi_volume_percent_over_the_crystal's": 7.8, "clean_site's_neighbours": {"As": 4}, "electron's_potential_energy_at_the_clean_site_over_the_far_atoms'_eV": -0.46, "nearest_atoms": "4 As at 2.41–2.45 Å", "ang_off_its_site": 0.03, "host_atoms_that_moved_over_0.3_bonds": 0, "Lowdin_charge_e": 0.8, "moment_added_to_the_cell_muB": 1.0, "guest's_Hirshfeld_moment_muB": 0.28, "charge_correction_eV": 0.07, "atoms": ["Cu 0.00 0.00 0.00", "As 1.30 -0.90 1.82", "As 1.13 -0.72 -2.03", "As -0.30 2.33 -0.66", "As -2.03 -0.89 1.04", "Al -1.46 3.19 1.28", "Al 0.15 0.00 3.77", "Al 2.02 3.23 -0.52", "Al -2.07 -3.29 0.39", "Al 3.53 0.01 1.75", "Al 1.33 -3.17 -1.96", "Al 3.44 0.03 -2.24", "Al 1.39 -3.31 2.06", "As -0.21 2.42 3.38", "Al 0.19 0.04 -4.18", "As -2.06 -0.99 3.56", "Al -4.23 0.06 0.71", "As 3.29 2.46 1.52"]}, "in_the_perfect_crystal": {"nearest_atoms": "4 As at 2.40 Å", "ang_off_its_site": 0.01, "host_atoms_that_moved_over_0.3_bonds": 0, "Lowdin_charge_e": 0.82, "moment_added_to_the_cell_muB": 1.0, "guest's_Hirshfeld_moment_muB": 0.3, "charge_correction_eV": 0.08, "atoms": ["Cu 0.00 0.00 0.00", "As -2.28 -0.75 0.05", "As 1.13 -0.84 1.94", "As 1.18 -0.75 -1.95", "As -0.03 2.40 -0.07", "Al 1.17 -3.19 -1.98", "Al -2.30 -3.19 0.03", "Al -1.15 3.24 1.94", "Al 2.27 3.24 -0.03", "Al 3.42 -0.03 1.99", "Al 0.02 -0.03 3.96", "Al -3.45 0.01 -1.95", "Al 0.03 0.01 -3.97", "Al 1.18 -3.26 2.04", "Al -3.50 -0.01 2.00", "Al 3.48 -0.01 -2.04", "Al -1.16 3.30 -2.02"]}}, "run_times": ["r²SCAN relaxation of the host alone in the dipole's cell, with a search for lower electronic states, in our DFT code (576 atoms): 28 s on one H100.", "a search of a defect's sites and shapes, with the learned potential PET-MAD, 2 runs (576 atoms): 185 to 196 s each on 16 vCPUs (AMD EPYC).", "r²SCAN relaxation of the defect in the dipole's cell, with a search for lower electronic states, in our DFT code, 15 runs (576 atoms): 40 to 154 s each on one H100.", "relaxations with a learned potential, and not DFT, 10 runs (576 atoms): 3 to 9 s each on one shared H100.", "HSE06 single point of the defect in the dipole's cell, with a search for lower electronic states, in our DFT code, 3 runs (576 atoms): 62 to 72 s each on one H100.", "HSE06 single point of the host alone in the dipole's cell, with a search for lower electronic states, in our DFT code (576 atoms): 48 s on one H100.", "r²SCAN relaxation of carriers that the clean core traps, in the dipole's cell, with a search for lower electronic states, in our DFT code, 2 runs (576 atoms): 32 to 42 s each on one H100.", "HSE06 single point of carriers that the clean core traps, in the dipole's cell, with a search for lower electronic states, in our DFT code (576 atoms): 60 s on one H100.", "dielectric-dependent r²SCAN hybrid single point of the defect in the dipole's cell, with a search for lower electronic states, in our DFT code (576 atoms): 87 s on one H100.", "dielectric-dependent r²SCAN hybrid single point of the host alone in the dipole's cell, with a search for lower electronic states, in our DFT code (576 atoms): 67 s on one H100.", "r²SCAN relaxation of the host alone in the perfect supercell, with a search for lower electronic states, in our DFT code (576 atoms): 24 s on one H100.", "r²SCAN relaxation of the defect in the perfect supercell, with a search for lower electronic states, in our DFT code, 7 runs (576 atoms): 39 to 397 s each on one H100.", "HSE06 single point of the defect in the perfect supercell, with a search for lower electronic states, in our DFT code, 4 runs (576 atoms): 60 to 100 s each on one H100.", "HSE06 single point of the host alone in the perfect supercell, with a search for lower electronic states, in our DFT code (576 atoms): 50 s on one H100.", "dielectric-dependent r²SCAN hybrid single point of the defect in the perfect supercell, with a search for lower electronic states, in our DFT code (576 atoms): 118 s on one H100.", "dielectric-dependent r²SCAN hybrid single point of the host alone in the perfect supercell, with a search for lower electronic states, in our DFT code (576 atoms): 72 s on one H100."]}